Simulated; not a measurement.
{"series": "Wet etching by water, with 3 further water molecules: Si(OH)₃ bound to SiH₃ through a bridge", "what_changes": "the bridge", "about": "These values are gathered from the members' own records, and the series may have further members that aren't given here. A pair of members is compared in the methods that have both. The methods disagree on it if two put it in opposite orders, each by more than any stated margin, and it's otherwise too close to tell if one is within that margin. Signs are counted likewise. A percentage is null where the mean size is within the margin. Agreement between methods doesn't show that they're right.", "quantities": [{"quantity": "the free-energy barrier at 25 °C, in kJ/mol, as the largest rise from the separate reactants, their complex or an intermediate", "methods_and_checks": ["Each cluster is a free molecule, whose name gives the bond that breaks after a dash, or as atoms 1 and 2 of its SMILES, and one step's rate isn't a film's etch rate. The functionals' values are def2-TZVPD single points by PySCF 2.15.1, in SMD water unless another continuum is named, on B3LYP-D4's structures, which a learned potential proposed, and with B3LYP-D4's vibrations. Any CCSD(T) is Psi4 1.11's DLPNO, with MP2's correction to the basis limit and ωB97M-V's solvation. The separate reactants are the cluster alone, and the etchant with its waters, each at 1 mol/L but for water, which is pure. Every method's barrier is along the path whose top is the lowest found by ωB97M-V, though it may start from a minimum beside that path, and every method's highest free energy is on that same path, which needn't be the lowest by the other methods. These calculations missed their check against measurements. ωB97M-V's barriers are 13 kJ/mol (17%) off on average for molecules in water, and order 49 of 53 clearly different pairs rightly, but its differences are about as far off as the measured ones are large. Against films' etch rates it's 27 kJ/mol (30%) off for Si, Ge and their compounds, and 44 (54%) too low for metals' oxides. It orders only 24 of 35 clear pairs of films rightly, and wrongly makes nitride faster than silica in dilute HF, and Ge slower than Si in H₂O₂."], "members": [{"member": "Si(OH)₃–OSiH₃", "note": "Associative.", "ωB97M-V": 85.5, "PBE0-D3(BJ)": 79.7, "r²SCAN-D4": 72.7, "LC-ωPBE-D3(BJ)": 84.4, "CCSD(T)": 95.3, "ωB97M-V in C-PCM": 92.6}, {"member": "Si(OH)₃–NHSiH₃", "note": "Associative.", "ωB97M-V": 88.9, "PBE0-D3(BJ)": 83.7, "r²SCAN-D4": 73.3, "LC-ωPBE-D3(BJ)": 87.9, "CCSD(T)": 98.4, "ωB97M-V in C-PCM": 88.2}, {"member": "Si(OH)₃–N(SiH₃)₂", "note": "Associative.", "ωB97M-V": 102.1, "PBE0-D3(BJ)": 94.8, "r²SCAN-D4": 87.9, "LC-ωPBE-D3(BJ)": 98.0, "CCSD(T)": 115.0, "ωB97M-V in C-PCM": 107.3}, {"member": "Si(OH)₃–CH₂SiH₃", "note": "Associative.", "ωB97M-V": 183.2, "PBE0-D3(BJ)": 175.5, "r²SCAN-D4": 166.6, "LC-ωPBE-D3(BJ)": 193.3, "CCSD(T)": 194.1, "ωB97M-V in C-PCM": 191.3}], "agreement": {"margin": 4.0, "all methods": {"on_each_member's_sign": {"agree": 4, "disagree": 0}, "on_each_pair's_order": {"agree": 5, "disagree": 0, "too_close_to_tell": 1}}, "PBE0-D3(BJ) against ωB97M-V": {"on_each_member's_sign": {"agree": 4, "disagree": 0}, "on_each_pair's_order": {"agree": 5, "disagree": 0, "too_close_to_tell": 1}, "mean_difference": -6.5, "mean_absolute_difference_as_percent_of_the_mean_size": 5.7, "mean_absolute_difference_in_changes_between_members_as_percent_of_their_mean_size": 2.9}, "r²SCAN-D4 against ωB97M-V": {"on_each_member's_sign": {"agree": 4, "disagree": 0}, "on_each_pair's_order": {"agree": 5, "disagree": 0, "too_close_to_tell": 1}, "mean_difference": -14.8, "mean_absolute_difference_as_percent_of_the_mean_size": 12.9, "mean_absolute_difference_in_changes_between_members_as_percent_of_their_mean_size": 4.2}, "LC-ωPBE-D3(BJ) against ωB97M-V": {"on_each_member's_sign": {"agree": 4, "disagree": 0}, "on_each_pair's_order": {"agree": 5, "disagree": 0, "too_close_to_tell": 1}, "mean_difference": 0.975, "mean_absolute_difference_as_percent_of_the_mean_size": 3.5, "mean_absolute_difference_in_changes_between_members_as_percent_of_their_mean_size": 13.9}, "CCSD(T) against ωB97M-V": {"on_each_member's_sign": {"agree": 4, "disagree": 0}, "on_each_pair's_order": {"agree": 5, "disagree": 0, "too_close_to_tell": 1}, "mean_difference": 10.8, "mean_absolute_difference_as_percent_of_the_mean_size": 9.4, "mean_absolute_difference_in_changes_between_members_as_percent_of_their_mean_size": 3.7}, "ωB97M-V in C-PCM against ωB97M-V": {"on_each_member's_sign": {"agree": 4, "disagree": 0}, "on_each_pair's_order": {"agree": 5, "disagree": 0, "too_close_to_tell": 1}, "mean_difference": 4.93, "mean_absolute_difference_as_percent_of_the_mean_size": 4.6, "mean_absolute_difference_in_changes_between_members_as_percent_of_their_mean_size": 9.2}}}, {"quantity": "the path's highest free energy above the separate reactants at 25 °C, in kJ/mol", "methods_and_checks": ["Each cluster is a free molecule, whose name gives the bond that breaks after a dash, or as atoms 1 and 2 of its SMILES, and one step's rate isn't a film's etch rate. The functionals' values are def2-TZVPD single points by PySCF 2.15.1, in SMD water unless another continuum is named, on B3LYP-D4's structures, which a learned potential proposed, and with B3LYP-D4's vibrations. Any CCSD(T) is Psi4 1.11's DLPNO, with MP2's correction to the basis limit and ωB97M-V's solvation. The separate reactants are the cluster alone, and the etchant with its waters, each at 1 mol/L but for water, which is pure. Every method's barrier is along the path whose top is the lowest found by ωB97M-V, though it may start from a minimum beside that path, and every method's highest free energy is on that same path, which needn't be the lowest by the other methods. These calculations missed their check against measurements. ωB97M-V's barriers are 13 kJ/mol (17%) off on average for molecules in water, and order 49 of 53 clearly different pairs rightly, but its differences are about as far off as the measured ones are large. Against films' etch rates it's 27 kJ/mol (30%) off for Si, Ge and their compounds, and 44 (54%) too low for metals' oxides. It orders only 24 of 35 clear pairs of films rightly, and wrongly makes nitride faster than silica in dilute HF, and Ge slower than Si in H₂O₂."], "members": [{"member": "Si(OH)₃–OSiH₃", "ωB97M-V": 85.5, "PBE0-D3(BJ)": 79.7, "r²SCAN-D4": 72.7, "LC-ωPBE-D3(BJ)": 84.4, "CCSD(T)": 95.3, "ωB97M-V in C-PCM": 92.6}, {"member": "Si(OH)₃–NHSiH₃", "ωB97M-V": 88.9, "PBE0-D3(BJ)": 83.7, "r²SCAN-D4": 73.3, "LC-ωPBE-D3(BJ)": 87.9, "CCSD(T)": 98.4, "ωB97M-V in C-PCM": 88.2}, {"member": "Si(OH)₃–N(SiH₃)₂", "ωB97M-V": 102.1, "PBE0-D3(BJ)": 94.8, "r²SCAN-D4": 87.9, "LC-ωPBE-D3(BJ)": 98.0, "CCSD(T)": 115.0, "ωB97M-V in C-PCM": 107.3}, {"member": "Si(OH)₃–CH₂SiH₃", "ωB97M-V": 183.2, "PBE0-D3(BJ)": 175.5, "r²SCAN-D4": 166.6, "LC-ωPBE-D3(BJ)": 193.3, "CCSD(T)": 194.1, "ωB97M-V in C-PCM": 191.3}], "agreement": {"margin": 4.0, "all methods": {"on_each_member's_sign": {"agree": 4, "disagree": 0}, "on_each_pair's_order": {"agree": 5, "disagree": 0, "too_close_to_tell": 1}}, "PBE0-D3(BJ) against ωB97M-V": {"on_each_member's_sign": {"agree": 4, "disagree": 0}, "on_each_pair's_order": {"agree": 5, "disagree": 0, "too_close_to_tell": 1}, "mean_difference": -6.5, "mean_absolute_difference_as_percent_of_the_mean_size": 5.7, "mean_absolute_difference_in_changes_between_members_as_percent_of_their_mean_size": 2.9}, "r²SCAN-D4 against ωB97M-V": {"on_each_member's_sign": {"agree": 4, "disagree": 0}, "on_each_pair's_order": {"agree": 5, "disagree": 0, "too_close_to_tell": 1}, "mean_difference": -14.8, "mean_absolute_difference_as_percent_of_the_mean_size": 12.9, "mean_absolute_difference_in_changes_between_members_as_percent_of_their_mean_size": 4.2}, "LC-ωPBE-D3(BJ) against ωB97M-V": {"on_each_member's_sign": {"agree": 4, "disagree": 0}, "on_each_pair's_order": {"agree": 5, "disagree": 0, "too_close_to_tell": 1}, "mean_difference": 0.975, "mean_absolute_difference_as_percent_of_the_mean_size": 3.5, "mean_absolute_difference_in_changes_between_members_as_percent_of_their_mean_size": 13.9}, "CCSD(T) against ωB97M-V": {"on_each_member's_sign": {"agree": 4, "disagree": 0}, "on_each_pair's_order": {"agree": 5, "disagree": 0, "too_close_to_tell": 1}, "mean_difference": 10.8, "mean_absolute_difference_as_percent_of_the_mean_size": 9.4, "mean_absolute_difference_in_changes_between_members_as_percent_of_their_mean_size": 3.7}, "ωB97M-V in C-PCM against ωB97M-V": {"on_each_member's_sign": {"agree": 4, "disagree": 0}, "on_each_pair's_order": {"agree": 5, "disagree": 0, "too_close_to_tell": 1}, "mean_difference": 4.93, "mean_absolute_difference_as_percent_of_the_mean_size": 4.6, "mean_absolute_difference_in_changes_between_members_as_percent_of_their_mean_size": 9.2}}}, {"quantity": "the free energy of the whole reaction with the neutral reagent, between separate molecules with no explicit water at 25 °C, in kJ/mol", "methods_and_checks": ["Each cluster is a free molecule, whose name gives the bond that breaks after a dash, or as atoms 1 and 2 of its SMILES, and one step's rate isn't a film's etch rate. The functionals' values are def2-TZVPD single points by PySCF 2.15.1, in SMD water unless another continuum is named, on B3LYP-D4's structures, which a learned potential proposed, and with B3LYP-D4's vibrations. Any CCSD(T) is Psi4 1.11's DLPNO, with MP2's correction to the basis limit and ωB97M-V's solvation. The separate reactants are the cluster alone, and the etchant with its waters, each at 1 mol/L but for water, which is pure.", "Against eight measured equilibria, ωB97M-V's net reactions are 28 kJ/mol (109%) too favourable for the four in which HF replaces a borate's OH, and 6 (47%) off on average for the rest."], "members": [{"member": "Si(OH)₃–OSiH₃", "ωB97M-V": 4.7, "PBE0-D3(BJ)": 5.0, "r²SCAN-D4": 3.9, "LC-ωPBE-D3(BJ)": 6.6, "CCSD(T)": 7.1, "ωB97M-V in C-PCM": 5.4}, {"member": "Si(OH)₃–NHSiH₃", "ωB97M-V": -37.4, "PBE0-D3(BJ)": -35.2, "r²SCAN-D4": -40.4, "LC-ωPBE-D3(BJ)": -33.6, "CCSD(T)": -36.3, "ωB97M-V in C-PCM": -41.5}, {"member": "Si(OH)₃–N(SiH₃)₂", "ωB97M-V": -39.7, "PBE0-D3(BJ)": -37.3, "r²SCAN-D4": -43.1, "LC-ωPBE-D3(BJ)": -34.2, "CCSD(T)": -39.4, "ωB97M-V in C-PCM": -42.1}, {"member": "Si(OH)₃–CH₂SiH₃", "ωB97M-V": -95.7, "PBE0-D3(BJ)": -90.2, "r²SCAN-D4": -100.4, "LC-ωPBE-D3(BJ)": -89.5, "CCSD(T)": -96.1, "ωB97M-V in C-PCM": -101.7}], "agreement": {"margin": 4.0, "all methods": {"on_each_member's_sign": {"agree": 3, "disagree": 0, "too_close_to_tell": 1}, "on_each_pair's_order": {"agree": 5, "disagree": 0, "too_close_to_tell": 1}}, "PBE0-D3(BJ) against ωB97M-V": {"on_each_member's_sign": {"agree": 4, "disagree": 0}, "on_each_pair's_order": {"agree": 5, "disagree": 0, "too_close_to_tell": 1}, "mean_difference": 2.6, "mean_absolute_difference_as_percent_of_the_mean_size": 5.9, "mean_absolute_difference_in_changes_between_members_as_percent_of_their_mean_size": 5.2}, "r²SCAN-D4 against ωB97M-V": {"on_each_member's_sign": {"agree": 3, "disagree": 0, "too_close_to_tell": 1}, "on_each_pair's_order": {"agree": 5, "disagree": 0, "too_close_to_tell": 1}, "mean_difference": -2.98, "mean_absolute_difference_as_percent_of_the_mean_size": 6.7, "mean_absolute_difference_in_changes_between_members_as_percent_of_their_mean_size": 4.0}, "LC-ωPBE-D3(BJ) against ωB97M-V": {"on_each_member's_sign": {"agree": 4, "disagree": 0}, "on_each_pair's_order": {"agree": 5, "disagree": 0, "too_close_to_tell": 1}, "mean_difference": 4.35, "mean_absolute_difference_as_percent_of_the_mean_size": 9.8, "mean_absolute_difference_in_changes_between_members_as_percent_of_their_mean_size": 4.8}, "CCSD(T) against ωB97M-V": {"on_each_member's_sign": {"agree": 4, "disagree": 0}, "on_each_pair's_order": {"agree": 5, "disagree": 0, "too_close_to_tell": 1}, "mean_difference": 0.85, "mean_absolute_difference_as_percent_of_the_mean_size": 2.4, "mean_absolute_difference_in_changes_between_members_as_percent_of_their_mean_size": 3.0}, "ωB97M-V in C-PCM against ωB97M-V": {"on_each_member's_sign": {"agree": 4, "disagree": 0}, "on_each_pair's_order": {"agree": 5, "disagree": 0, "too_close_to_tell": 1}, "mean_difference": -2.95, "mean_absolute_difference_as_percent_of_the_mean_size": 7.4, "mean_absolute_difference_in_changes_between_members_as_percent_of_their_mean_size": 7.2}}}]}